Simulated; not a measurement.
{"formula": "InTiSn2Cl8", "space_group": "P-1", "property": "refractive index and optical absorption", "method": {"name": "r²SCAN+U+rVV10 by independent particles, moved to HSE06's gap, without excitons, local fields, phonons or spin–orbit coupling", "program": "dft", "known_error": "We have no test on magnets, and in our tests on 54 other crystals with direct gaps over 1.2 eV, it missed the refractive index measured below the gap by 3% on average."}, "notes": ["In a magnet one shift for all transitions is crude, and those within an ion's own shell, which colour many such crystals, are missing. Local fields would lower the index and the absorption most for light polarised perpendicular to its layers. In our tests on four layered semiconductors, that index less the one within the layers was 0.2 to 0.6 too high, so a large birefringence may be half the real one, and a small one many times too small or of the wrong sign.", "The onsets share the error of HSE06's gap. In our tests on 44 magnetic insulators of 3d metals, HSE06 missed the measured gap, mostly an edge of absorption, by 0.7 eV on average, and was usually too wide.", "Coordinates of k are in the reciprocal axes of the conventional cell.", "The remaining notes are on the crystal's structure and ground state.", "In our tests on five chlorides and bromides, the gap in r²SCAN with a U was up to 1.5 eV too narrow.", "r²SCAN+U+rVV10 can choose the wrong magnetic order, or give one to a crystal that really has none.", "A U can give moments to a compound with one d electron that really has none, as it does the metal SrVO₃, and VO₂, whose ions really pair."], "caution": "The crystal's structure or ground state is in some doubt; see the notes after the results.", "values": {"refractive_index_at_long_wavelengths": 2.06, "electronic_permittivity": 4.23, "refractive_index_at_589_nm": 2.16, "refractive_index_at_589_nm_by_polarisation": {"at 26° from a": 2.1, "at 11° from b": 2.12, "at 15° from c": 2.27}, "birefringence_at_long_wavelengths": 0.125, "birefringence_at_589_nm": 0.173, "abbe_number": null, "onset_of_direct_absorption_at_1_per_μm_eV": 2.8, "onset_above_band_gap_eV": 0.22, "onset_of_direct_absorption_at_10_per_μm_eV": 3.6, "direct_absorption_at_589_nm_per_μm": 0, "efficiency_of_an_ideal_solar_cell_0.5_μm_thick_by_direct_absorption_percent": 6.6}, "structure": {"cell": {"a": 6.076, "b": 6.394, "c": 8.883, "alpha": 88.43, "beta": 80.04, "gamma": 90.93}, "sites": [["In", "1a", 0, 0, 0], ["Ti", "1b", 0, 0, 0.5], ["Sn", "2i", 0.4979, 0.5192, 0.2516], ["Cl", "2i", 0.2199, 0.337, 0.4809], ["Cl", "2i", 0.231, 0.8757, 0.6693], ["Cl", "2i", 0.2561, 0.8686, 0.2734], ["Cl", "2i", 0.2387, 0.3941, 0.0749]], "relaxed_in": "r²SCAN+U+rVV10 (U = 1.4 eV on Ti)", "starting_structure": "a calculated one from the Alexandria database"}, "ground_state": {"method": "r²SCAN+U+rVV10", "program": "dft", "energy_above_hull_meV_per_atom": 74, "magnetic_order": "ferromagnetic", "kind_of_order_is_decided_in_this_method": false}, "notes_on_the_results": {"notes": ["Every transition is moved up by 0.90 eV, which makes the least direct gap 2.66 eV, as in HSE06. The band gap in HSE06 is 2.59 eV, and without phonons nothing is absorbed between the two.", "The transition across r²SCAN+U+rVV10's least direct gap, at the zone-boundary point k = (0, 0.5, 0.5), is forbidden or nearly so: its Kane energy 2|p|²/m is under 0.01 eV. The first transition at that point whose mean Kane energy is 1 eV or more lies 2.22 eV higher.", "Some polarisation reaches 1 per μm at 2.78 eV, and at 2.87 eV all of them do, a spread of 0.09 eV. The first polarisation lies nearly perpendicular to the ab plane and the last at 28° from a, 80° apart.", "Up to 10 eV, the mean ε₂, smoothed by 0.1 eV, has peaks of 0.99 at 3.1 eV and 6.0 at 6.7 eV.", "The mean index rises by 0.1099 from 656 to 486 nm, for an Abbe number of 10.6, which doesn't count, since the crystal absorbs at or near those wavelengths.", "Sunlight (AM1.5G) offers 5.2 mA/cm² above the band gap of 2.59 eV, of which a film 500 nm thick on a mirror, with no reflection at its front, absorbs 3.2 by direct transitions. With only the radiative loss of a perfect absorber with that gap, a film's efficiency would be 6.6%.", "The remaining notes are on the crystal's structure and ground state.", "The crystal's relaxation moved far from the starting structure.", "The magnetic order is undecided, since the lowest states are too close to rank with confidence.", "The gap depends on the order: in r²SCAN+U+rVV10 and on the same k-points, another state, with opposed spins and no net moment, has a gap that is 0.10 eV wider."]}, "run_times": {"this_property": ["HSE06 single point with band energies (12 atoms, 24 k-points, bands at 6 k-points, spin-polarised): 60 s on 16 vCPUs (Intel Xeon).", "r²SCAN+U+rVV10 single point with independent-particle optics (12 atoms, 120 k-points, 60-point k-mesh for the optics, 121 bands, k·p interpolation between the k-points, spin-polarised): 2.1 min on 16 vCPUs (Intel Xeon).", "r²SCAN+U+rVV10 single point with independent-particle optics (12 atoms, 120 k-points, 1 k-point for the optics, 28 empty bands, spin-polarised): 53 s on 16 vCPUs (Intel Xeon).", "Together these used 63 vCPU-minutes."]}}